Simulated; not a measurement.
{"material": "amorphous In₀.₆Hf₀.₄O₁.₇ on GaN", "family": "amorphous insulators on GaN and silicon carbide", "design": {"channel": "GaN", "host": "In", "guest": "Hf", "share": 0.4, "nitrogen": 0}, "what": "one periodic stack of amorphous In₀.₆Hf₀.₄O₁.₇ and GaN(0001), with two interfaces", "formula": "Ga120Hf17In26H18N120O82", "method": "Quenched from the melt with the learned potential PET-MAD, and partly relaxed in r²SCAN with the channel's inner planes held. The barriers use this stack's line-up, HSE06 edges for the channel, and dielectric-dependent PBE0 edges for the vibrating glass. The channel is two mirrored halves, whose backs are capped with hydrogen and face each other across a gap.", "check_against_measurements": {"summary": "Barriers for holes were compared with 18 photoemission values from three groups, mostly of simple oxides on GaN. A change of insulator within one group's values was 0.63 eV off, against 1.03 eV for predicting no change, but among the metal oxides alone it was hardly better than predicting no change. Barriers for electrons failed the same check (1.6 eV off, no better than no change), and oxynitrides, the interface's own dipole and the other properties are unchecked.", "properties": {"barrier for holes": {"bar": "missed, with an error in a change of 0.63 eV, where 0.5 was allowed and predicting no change gives 1.03", "least_change_taken_as_resolved": "0.65 eV"}}, "failed": {"barrier for electrons": "an error in a change of 1.63 eV, against a bar of 0.50 and 1.60 for predicting no change"}}, "known_limit": "Against 12 measured cases on GaN and SiC, ten of this method's conduction edges were within about 0.8 eV, as often high as low. MgO's was about 3 eV too low, and that of an oxide of Al and Ti 1.5 eV too high. So a change in the barrier for electrons between insulators was no better than predicting none.", "caveats": ["By our own rule, a cell is partly crystallised if its cations' strongest Bragg peak is over half a perfect crystal's. Glassy ones have 0.15 to 0.4 of it, and some lie between.", "The hybrid's gaps of these glasses can miss those of real films by about 2 eV either way. Silica's is 9.9 eV against a measured 8.9 (Afanas'ev and Stesmans, 2000), and MgO's barriers on GaN are 2.3 eV for holes and 0.1 for electrons, against a measured 1.2 and 2.8 (Supardan and colleagues, 2019)."], "quench_ps": 13.8, "partly_crystallised": false, "strongest_bragg_peak_of_the_cations": 0.34, "barriers_ev": {"electrons": -0.504, "holes": 1.118}, "r2scan_gap_at_one_k_point_ev": 1.639, "largest_force_left_ev_angstrom": 0.069, "structure_from_learned_potential": {"lattice_angstrom": [[9.567, 5.524, 0.0], [-9.567, 5.524, 0.0], [0.0, 0.0, 47.27]], "sites_fractional": [["Ga", 0.9997, 0.4978, 0.5938], ["Ga", 0.1626, 0.8279, 0.5957], ["Ga", 0.0028, 0.0011, 0.5932], ["Ga", 0.1699, 0.3357, 0.5952], ["Ga", 0.3367, 0.6685, 0.5934], ["Ga", 0.3405, 0.1674, 0.594], ["Ga", 0.4993, 0.4996, 0.5941], ["Ga", 0.6677, 0.8323, 0.5932], ["Ga", 0.5031, 0.0016, 0.596], ["Ga", 0.6693, 0.3325, 0.5957], ["Ga", 0.8331, 0.6656, 0.5919], ["Ga", 0.8314, 0.1629, 0.592], ["N", 0.1665, 0.665, 0.5805], ["N", 0.3312, 0.995, 0.5815], ["N", 0.1722, 0.1694, 0.5809], ["N", 0.3335, 0.5004, 0.5801], ["N", 0.503, 0.8366, 0.5804], ["N", 0.5041, 0.335, 0.5806], ["N", 0.6663, 0.6651, 0.5794], ["N", 0.8353, 0.9979, 0.5793], ["N", 0.6651, 0.1658, 0.5798], ["N", 0.8333, 0.4978, 0.58], ["N", 0.0016, 0.8333, 0.5802], ["N", 0.0019, 0.3321, 0.5807], ["Ga", 0.1666, 0.6667, 0.5391], ["Ga", 0.333, 0.9989, 0.5397], ["Ga", 0.1679, 0.1676, 0.5393], ["Ga", 0.3333, 0.4999, 0.539], ["Ga", 0.5006, 0.8345, 0.5391], ["Ga", 0.5011, 0.3338, 0.5393], ["Ga", 0.6662, 0.6663, 0.5385], ["Ga", 0.8335, 0.9994, 0.5385], ["Ga", 0.6656, 0.1664, 0.539], ["Ga", 0.8328, 0.4988, 0.5389], ["Ga", 0.0009, 0.8336, 0.5388], ["Ga", 0.0008, 0.3335, 0.5391], ["N", 0.0, 0.5, 0.5251], ["N", 0.1667, 0.8333, 0.5251], ["N", 0.0, 0.0, 0.5251], ["N", 0.1667, 0.3333, 0.5251], ["N", 0.3333, 0.6667, 0.5251], ["N", 0.3333, 0.1667, 0.5251], ["N", 0.5, 0.5, 0.5251], ["N", 0.6667, 0.8333, 0.5251], ["N", 0.5, 0.0, 0.5251], ["N", 0.6667, 0.3333, 0.5251], ["N", 0.8333, 0.6667, 0.5251], ["N", 0.8333, 0.1667, 0.5251], ["Ga", 0.0, 0.5, 0.4837], ["Ga", 0.1667, 0.8333, 0.4837], ["Ga", 0.0, 0.0, 0.4837], ["Ga", 0.1667, 0.3333, 0.4837], ["Ga", 0.3333, 0.6667, 0.4837], ["Ga", 0.3333, 0.1667, 0.4837], ["Ga", 0.5, 0.5, 0.4837], ["Ga", 0.6667, 0.8333, 0.4837], ["Ga", 0.5, 0.0, 0.4837], ["Ga", 0.6667, 0.3333, 0.4837], ["Ga", 0.8333, 0.6667, 0.4837], ["Ga", 0.8333, 0.1667, 0.4837], ["N", 0.1667, 0.6667, 0.4701], ["N", 0.3333, 1.0, 0.4701], ["N", 0.1667, 0.1667, 0.4701], ["N", 0.3333, 0.5, 0.4701], ["N", 0.5, 0.8333, 0.4701], ["N", 0.5, 0.3333, 0.4701], ["N", 0.6667, 0.6667, 0.4701], ["N", 0.8333, 1.0, 0.4701], ["N", 0.6667, 0.1667, 0.4701], ["N", 0.8333, 0.5, 0.4701], ["N", 0.0, 0.8333, 0.4701], ["N", 1.0, 0.3333, 0.4701], ["Ga", 0.1667, 0.6667, 0.4287], ["Ga", 0.3333, 1.0, 0.4287], ["Ga", 0.1667, 0.1667, 0.4287], ["Ga", 0.3333, 0.5, 0.4287], ["Ga", 0.5, 0.8333, 0.4287], ["Ga", 0.5, 0.3333, 0.4287], ["Ga", 0.6667, 0.6667, 0.4287], ["Ga", 0.8333, 1.0, 0.4287], ["Ga", 0.6667, 0.1667, 0.4287], ["Ga", 0.8333, 0.5, 0.4287], ["Ga", 0.0, 0.8333, 0.4287], ["Ga", 1.0, 0.3333, 0.4287], ["N", 0.0, 0.5, 0.4152], ["N", 0.1667, 0.8333, 0.4152], ["N", 0.0, 0.0, 0.4152], ["N", 0.1667, 0.3333, 0.4152], ["N", 0.3333, 0.6667, 0.4152], ["N", 0.3333, 0.1667, 0.4152], ["N", 0.5, 0.5, 0.4152], ["N", 0.6667, 0.8333, 0.4152], ["N", 0.5, 0.0, 0.4152], ["N", 0.6667, 0.3333, 0.4152], ["N", 0.8333, 0.6667, 0.4152], ["N", 0.8333, 0.1667, 0.4152], ["Ga", 0.0, 0.5, 0.3738], ["Ga", 0.1667, 0.8333, 0.3738], ["Ga", 0.0, 0.0, 0.3738], ["Ga", 0.1667, 0.3333, 0.3738], ["Ga", 0.3333, 0.6667, 0.3738], ["Ga", 0.3333, 0.1667, 0.3738], ["Ga", 0.5, 0.5, 0.3738], ["Ga", 0.6667, 0.8333, 0.3738], ["Ga", 0.5, 0.0, 0.3738], ["Ga", 0.6667, 0.3333, 0.3738], ["Ga", 0.8333, 0.6667, 0.3738], ["Ga", 0.8333, 0.1667, 0.3738], ["N", 0.1667, 0.6667, 0.3602], ["N", 0.3333, 1.0, 0.3602], ["N", 0.1667, 0.1667, 0.3602], ["N", 0.3333, 0.5, 0.3602], ["N", 0.5, 0.8333, 0.3602], ["N", 0.5, 0.3333, 0.3602], ["N", 0.6667, 0.6667, 0.3602], ["N", 0.8333, 1.0, 0.3602], ["N", 0.6667, 0.1667, 0.3602], ["N", 0.8333, 0.5, 0.3602], ["N", 0.0, 0.8333, 0.3602], ["N", 1.0, 0.3333, 0.3602], ["H", 0.3333, 1.0, 0.3387], ["H", 0.1667, 0.1667, 0.3387], ["H", 0.3333, 0.5, 0.3387], ["H", 0.5, 0.8333, 0.3387], ["H", 0.6667, 0.6667, 0.3387], ["H", 0.6667, 0.1667, 0.3387], ["H", 0.8333, 0.5, 0.3387], ["H", 0.0, 0.8333, 0.3387], ["H", 1.0, 0.3333, 0.3387], ["Ga", 0.9988, 0.499, 0.0002], ["Ga", 0.1627, 0.8317, 0.0021], ["Ga", 0.9998, 0.9998, 0.9989], ["Ga", 0.1665, 0.3311, 1.0], ["Ga", 0.3314, 0.6619, 0.0021], ["Ga", 0.3322, 0.1655, 0.0005], ["Ga", 0.4969, 0.4967, 0.0011], ["Ga", 0.6676, 0.8333, 0.0004], ["Ga", 0.4998, 0.0007, 0.0009], ["Ga", 0.6645, 0.3295, 0.9993], ["Ga", 0.8306, 0.6642, 0.0011], ["Ga", 0.832, 0.1657, 0.9991], ["N", 0.1644, 0.6646, 0.0144], ["N", 0.3318, 0.9987, 0.0142], ["N", 0.1634, 0.1643, 0.0139], ["N", 0.3308, 0.4956, 0.0145], ["N", 0.4999, 0.8323, 0.0135], ["N", 0.5007, 0.332, 0.0136], ["N", 0.6646, 0.6649, 0.0141], ["N", 0.8343, 0.0009, 0.0131], ["N", 0.667, 0.1659, 0.0136], ["N", 0.8305, 0.4974, 0.0137], ["N", 0.9956, 0.8326, 0.0137], ["N", 0.9992, 0.3316, 0.0131], ["Ga", 0.166, 0.666, 0.0553], ["Ga", 0.3335, 0.0003, 0.0551], ["Ga", 0.166, 0.1663, 0.0548], ["Ga", 0.3328, 0.4989, 0.0554], ["Ga", 0.5005, 0.8335, 0.0549], ["Ga", 0.5005, 0.3332, 0.0548], ["Ga", 0.6665, 0.6665, 0.0551], ["Ga", 0.8341, 0.0006, 0.0545], ["Ga", 0.6673, 0.167, 0.0548], ["Ga", 0.8329, 0.4994, 0.0548], ["Ga", 0.9992, 0.8337, 0.055], ["Ga", 1.0, 0.3329, 0.0545], ["N", 0.0, 0.5, 0.0685], ["N", 0.1667, 0.8333, 0.0685], ["N", 0.0, 0.0, 0.0685], ["N", 0.1667, 0.3333, 0.0685], ["N", 0.3333, 0.6667, 0.0685], ["N", 0.3333, 0.1667, 0.0685], ["N", 0.5, 0.5, 0.0685], ["N", 0.6667, 0.8333, 0.0685], ["N", 0.5, 0.0, 0.0685], ["N", 0.6667, 0.3333, 0.0685], ["N", 0.8333, 0.6667, 0.0685], ["N", 0.8333, 0.1667, 0.0685], ["Ga", 0.0, 0.5, 0.1099], ["Ga", 0.1667, 0.8333, 0.1099], ["Ga", 0.0, 0.0, 0.1099], ["Ga", 0.1667, 0.3333, 0.1099], ["Ga", 0.3333, 0.6667, 0.1099], ["Ga", 0.3333, 0.1667, 0.1099], ["Ga", 0.5, 0.5, 0.1099], ["Ga", 0.6667, 0.8333, 0.1099], ["Ga", 0.5, 0.0, 0.1099], ["Ga", 0.6667, 0.3333, 0.1099], ["Ga", 0.8333, 0.6667, 0.1099], ["Ga", 0.8333, 0.1667, 0.1099], ["N", 0.1667, 0.6667, 0.1234], ["N", 0.3333, 1.0, 0.1234], ["N", 0.1667, 0.1667, 0.1234], ["N", 0.3333, 0.5, 0.1234], ["N", 0.5, 0.8333, 0.1234], ["N", 0.5, 0.3333, 0.1234], ["N", 0.6667, 0.6667, 0.1234], ["N", 0.8333, 1.0, 0.1234], ["N", 0.6667, 0.1667, 0.1234], ["N", 0.8333, 0.5, 0.1234], ["N", 0.0, 0.8333, 0.1234], ["N", 1.0, 0.3333, 0.1234], ["Ga", 0.1667, 0.6667, 0.1648], ["Ga", 0.3333, 1.0, 0.1648], ["Ga", 0.1667, 0.1667, 0.1648], ["Ga", 0.3333, 0.5, 0.1648], ["Ga", 0.5, 0.8333, 0.1648], ["Ga", 0.5, 0.3333, 0.1648], ["Ga", 0.6667, 0.6667, 0.1648], ["Ga", 0.8333, 1.0, 0.1648], ["Ga", 0.6667, 0.1667, 0.1648], ["Ga", 0.8333, 0.5, 0.1648], ["Ga", 0.0, 0.8333, 0.1648], ["Ga", 1.0, 0.3333, 0.1648], ["N", 0.0, 0.5, 0.1784], ["N", 0.1667, 0.8333, 0.1784], ["N", 0.0, 0.0, 0.1784], ["N", 0.1667, 0.3333, 0.1784], ["N", 0.3333, 0.6667, 0.1784], ["N", 0.3333, 0.1667, 0.1784], ["N", 0.5, 0.5, 0.1784], ["N", 0.6667, 0.8333, 0.1784], ["N", 0.5, 0.0, 0.1784], ["N", 0.6667, 0.3333, 0.1784], ["N", 0.8333, 0.6667, 0.1784], ["N", 0.8333, 0.1667, 0.1784], ["Ga", 0.0, 0.5, 0.2198], ["Ga", 0.1667, 0.8333, 0.2198], ["Ga", 0.0, 0.0, 0.2198], ["Ga", 0.1667, 0.3333, 0.2198], ["Ga", 0.3333, 0.6667, 0.2198], ["Ga", 0.3333, 0.1667, 0.2198], ["Ga", 0.5, 0.5, 0.2198], ["Ga", 0.6667, 0.8333, 0.2198], ["Ga", 0.5, 0.0, 0.2198], ["Ga", 0.6667, 0.3333, 0.2198], ["Ga", 0.8333, 0.6667, 0.2198], ["Ga", 0.8333, 0.1667, 0.2198], ["N", 0.1667, 0.6667, 0.2333], ["N", 0.3333, 1.0, 0.2333], ["N", 0.1667, 0.1667, 0.2333], ["N", 0.3333, 0.5, 0.2333], ["N", 0.5, 0.8333, 0.2333], ["N", 0.5, 0.3333, 0.2333], ["N", 0.6667, 0.6667, 0.2333], ["N", 0.8333, 1.0, 0.2333], ["N", 0.6667, 0.1667, 0.2333], ["N", 0.8333, 0.5, 0.2333], ["N", 0.0, 0.8333, 0.2333], ["N", 1.0, 0.3333, 0.2333], ["H", 0.3333, 1.0, 0.2549], ["H", 0.1667, 0.1667, 0.2549], ["H", 0.3333, 0.5, 0.2549], ["H", 0.5, 0.8333, 0.2549], ["H", 0.6667, 0.6667, 0.2549], ["H", 0.6667, 0.1667, 0.2549], ["H", 0.8333, 0.5, 0.2549], ["H", 0.0, 0.8333, 0.2549], ["H", 1.0, 0.3333, 0.2549], ["O", 0.9823, 0.6449, 0.9121], ["In", 0.5302, 0.8335, 0.8869], ["In", 0.3244, 0.5266, 0.6598], ["O", 0.6541, 0.6912, 0.8036], ["Hf", 0.7225, 0.4142, 0.8282], ["O", 0.006, 0.3657, 0.8608], ["O", 0.0902, 0.4078, 0.8016], ["O", 0.9111, 0.5369, 0.7407], ["O", 0.1417, 0.4931, 0.7456], ["O", 0.9815, 0.4905, 0.633], ["O", 0.4787, 0.1649, 0.9052], ["O", 0.8996, 0.8105, 0.8429], ["O", 0.3193, 0.654, 0.9634], ["Hf", 0.2637, 0.6313, 0.8195], ["Hf", 0.2173, 0.3923, 0.7694], ["In", 0.4681, 0.4993, 0.826], ["In", 0.8548, 0.7526, 0.712], ["O", 0.9327, 0.184, 0.681], ["In", 0.1906, 0.1071, 0.8315], ["In", 0.8456, 0.0039, 0.6545], ["O", 0.7286, 0.0372, 0.8253], ["In", 0.7672, 0.6816, 0.8756], ["O", 0.3355, 0.2945, 0.8547], ["O", 0.6959, 0.8326, 0.9619], ["O", 0.6653, 0.6323, 0.7338], ["O", 0.3788, 0.3945, 0.7495], ["O", 0.3334, 0.8106, 0.9043], ["In", 0.3233, 0.8251, 0.9458], ["O", 0.5654, 0.404, 0.8016], ["O", 0.1684, 0.3326, 0.9602], ["Hf", 0.5489, 0.0427, 0.825], ["Hf", 0.1794, 0.3451, 0.8732], ["Hf", 0.4842, 0.4561, 0.7122], ["O", 0.6854, 0.8263, 0.6319], ["O", 0.7959, 0.8379, 0.6807], ["O", 0.1526, 0.4745, 0.9067], ["O", 0.1522, 0.8222, 0.9633], ["O", 0.8445, 0.3567, 0.9109], ["O", 0.2485, 0.6541, 0.6849], ["In", 0.8347, 0.0008, 0.9323], ["In", 0.6989, 0.5719, 0.772], ["Hf", 0.5155, 0.1797, 0.6615], ["O", 0.6718, 0.3243, 0.9598], ["O", 0.3098, 0.5276, 0.8522], ["O", 0.771, 0.5767, 0.6827], ["In", 0.7469, 0.4034, 0.7105], ["In", 0.3225, 0.9752, 0.8845], ["Hf", 0.965, 0.6353, 0.6571], ["O", 0.3113, 0.339, 0.9085], ["O", 0.2792, 0.3897, 0.6952], ["O", 0.4932, 0.0016, 0.962], ["O", 0.9512, 0.4809, 0.6875], ["O", 0.0149, 0.0145, 0.6321], ["O", 0.4494, 0.0834, 0.7928], ["O", 0.6875, 0.2263, 0.6866], ["O", 0.6117, 0.4979, 0.8559], ["In", 0.434, 0.2437, 0.7698], ["In", 0.0882, 0.2268, 0.7079], ["O", 0.3191, 0.1788, 0.963], ["O", 0.1374, 0.7909, 0.6353], ["In", 0.9949, 0.3284, 0.9364], ["O", 0.6716, 0.3133, 0.6343], ["O", 0.4768, 0.9539, 0.8614], ["O", 0.1762, 0.9978, 0.9125], ["O", 0.2236, 0.7978, 0.7383], ["In", 0.9306, 0.2276, 0.8236], ["O", 0.6728, 0.5154, 0.9125], ["Hf", 0.1132, 0.6162, 0.7163], ["In", 0.2829, 0.8918, 0.7771], ["In", 0.859, 0.3034, 0.6578], ["Hf", 0.7695, 0.8678, 0.823], ["O", 0.1911, 0.9391, 0.8507], ["O", 0.0093, 0.0024, 0.9587], ["O", 0.0693, 0.2031, 0.751], ["O", 0.5985, 0.2276, 0.8443], ["O", 0.8145, 0.1424, 0.6302], ["O", 0.6609, 0.7941, 0.8609], ["In", 0.4949, 0.34, 0.8861], ["In", 0.6293, 0.1503, 0.9314], ["O", 0.2656, 0.0633, 0.7511], ["In", 0.2061, 0.9559, 0.7115], ["O", 0.8232, 0.653, 0.9611], ["O", 0.4957, 0.5189, 0.9624], ["O", 0.2384, 0.2209, 0.7935], ["O", 0.5186, 0.6086, 0.6846], ["Hf", 0.0198, 0.5307, 0.8809], ["O", 0.4003, 0.8305, 0.8099], ["O", 0.5021, 0.5211, 0.6326], ["O", 0.1478, 0.6702, 0.8519], ["O", 0.3481, 0.6819, 0.632], ["O", 0.8315, 0.6594, 0.6314], ["O", 0.6098, 0.375, 0.7445], ["O", 0.1865, 0.343, 0.635], ["O", 0.0484, 0.7538, 0.6944], ["Hf", 0.6703, 0.6627, 0.655], ["O", 0.8181, 0.3266, 0.8063], ["O", 0.3618, 0.1775, 0.6335], ["O", 0.3666, 0.9978, 0.6833], ["O", 0.1169, 0.914, 0.7989], ["O", 0.5064, 0.6648, 0.9134], ["O", 0.9855, 0.8935, 0.7405], ["Hf", 0.6502, 0.6613, 0.9386], ["O", 0.1306, 0.6767, 0.7971], ["In", 0.3277, 0.8305, 0.6562], ["Hf", 0.0364, 0.749, 0.8277], ["Hf", 0.191, 0.1621, 0.9339], ["O", 0.9748, 0.4822, 0.9616], ["O", 0.8755, 0.5537, 0.857], ["Hf", 0.8224, 0.4881, 0.9367], ["In", 0.193, 0.171, 0.6518], ["O", 0.8598, 0.5942, 0.8012], ["O", 0.827, 0.1603, 0.9595], ["O", 0.1399, 0.0834, 0.6915], ["O", 0.3587, 0.5462, 0.7962], ["O", 0.9307, 0.0132, 0.7994], ["O", 0.0599, 0.1746, 0.8485], ["Hf", 0.0719, 0.0344, 0.7695], ["In", 0.3251, 0.5113, 0.935], ["O", 0.8286, 0.8104, 0.9136], ["In", 0.013, 0.8269, 0.9339], ["In", 0.9676, 0.4863, 0.7784], ["O", 0.6688, 0.0031, 0.9123], ["O", 0.0219, 0.174, 0.914], ["O", 0.4981, 0.3149, 0.6895], ["O", 0.4902, 0.0068, 0.635]]}, "structure_after_r2scan": {"lattice_angstrom": [[9.567, 5.524, 0.0], [-9.567, 5.524, 0.0], [0.0, 0.0, 47.27]], "sites_fractional": [["Ga", 0.0002, 0.4985, 0.5932], ["Ga", 0.164, 0.829, 0.5951], ["Ga", 0.0054, 0.0035, 0.5936], ["Ga", 0.1705, 0.3362, 0.5943], ["Ga", 0.3376, 0.6689, 0.5926], ["Ga", 0.3398, 0.168, 0.5943], ["Ga", 0.5003, 0.5003, 0.5932], ["Ga", 0.6692, 0.833, 0.5929], ["Ga", 0.5038, 0.002, 0.5949], ["Ga", 0.6697, 0.3329, 0.5945], ["Ga", 0.8339, 0.6663, 0.5915], ["Ga", 0.8323, 0.1634, 0.5919], ["N", 0.1674, 0.6659, 0.5802], ["N", 0.3319, 0.9966, 0.5814], ["N", 0.1734, 0.1703, 0.5805], ["N", 0.3346, 0.5012, 0.5795], ["N", 0.5044, 0.8372, 0.58], ["N", 0.5037, 0.3345, 0.5804], ["N", 0.6676, 0.666, 0.5791], ["N", 0.8371, 0.9989, 0.5794], ["N", 0.6666, 0.1662, 0.5795], ["N", 0.8342, 0.499, 0.5796], ["N", 0.0027, 0.8348, 0.5804], ["N", 0.0021, 0.3326, 0.5803], ["Ga", 0.1667, 0.6668, 0.5389], ["Ga", 0.333, 0.9993, 0.5396], ["Ga", 0.1681, 0.1676, 0.5392], ["Ga", 0.3334, 0.5, 0.5387], ["Ga", 0.5009, 0.8346, 0.5389], ["Ga", 0.5007, 0.3335, 0.5391], ["Ga", 0.6665, 0.6665, 0.5384], ["Ga", 0.8339, 0.9996, 0.5385], ["Ga", 0.666, 0.1665, 0.5387], ["Ga", 0.8329, 0.4991, 0.5386], ["Ga", 0.001, 0.834, 0.5389], ["Ga", 0.0007, 0.3335, 0.5389], ["N", 0.0, 0.5, 0.5251], ["N", 0.1667, 0.8333, 0.5251], ["N", 0.0, 0.0, 0.5251], ["N", 0.1667, 0.3333, 0.5251], ["N", 0.3333, 0.6667, 0.5251], ["N", 0.3333, 0.1667, 0.5251], ["N", 0.5, 0.5, 0.5251], ["N", 0.6667, 0.8333, 0.5251], ["N", 0.5, 0.0, 0.5251], ["N", 0.6667, 0.3333, 0.5251], ["N", 0.8333, 0.6667, 0.5251], ["N", 0.8333, 0.1667, 0.5251], ["Ga", 0.0, 0.5, 0.4837], ["Ga", 0.1667, 0.8333, 0.4837], ["Ga", 0.0, 0.0, 0.4837], ["Ga", 0.1667, 0.3333, 0.4837], ["Ga", 0.3333, 0.6667, 0.4837], ["Ga", 0.3333, 0.1667, 0.4837], ["Ga", 0.5, 0.5, 0.4837], ["Ga", 0.6667, 0.8333, 0.4837], ["Ga", 0.5, 0.0, 0.4837], ["Ga", 0.6667, 0.3333, 0.4837], ["Ga", 0.8333, 0.6667, 0.4837], ["Ga", 0.8333, 0.1667, 0.4837], ["N", 0.1667, 0.6667, 0.4701], ["N", 0.3333, 1.0, 0.4701], ["N", 0.1667, 0.1667, 0.4701], ["N", 0.3333, 0.5, 0.4701], ["N", 0.5, 0.8333, 0.4701], ["N", 0.5, 0.3333, 0.4701], ["N", 0.6667, 0.6667, 0.4701], ["N", 0.8333, 1.0, 0.4701], ["N", 0.6667, 0.1667, 0.4701], ["N", 0.8333, 0.5, 0.4701], ["N", 0.0, 0.8333, 0.4701], ["N", 1.0, 0.3333, 0.4701], ["Ga", 0.1667, 0.6667, 0.4287], ["Ga", 0.3333, 1.0, 0.4287], ["Ga", 0.1667, 0.1667, 0.4287], ["Ga", 0.3333, 0.5, 0.4287], ["Ga", 0.5, 0.8333, 0.4287], ["Ga", 0.5, 0.3333, 0.4287], ["Ga", 0.6667, 0.6667, 0.4287], ["Ga", 0.8333, 1.0, 0.4287], ["Ga", 0.6667, 0.1667, 0.4287], ["Ga", 0.8333, 0.5, 0.4287], ["Ga", 0.0, 0.8333, 0.4287], ["Ga", 1.0, 0.3333, 0.4287], ["N", 0.0, 0.5, 0.4152], ["N", 0.1667, 0.8333, 0.4152], ["N", 0.0, 0.0, 0.4152], ["N", 0.1667, 0.3333, 0.4152], ["N", 0.3333, 0.6667, 0.4152], ["N", 0.3333, 0.1667, 0.4152], ["N", 0.5, 0.5, 0.4152], ["N", 0.6667, 0.8333, 0.4152], ["N", 0.5, 0.0, 0.4152], ["N", 0.6667, 0.3333, 0.4152], ["N", 0.8333, 0.6667, 0.4152], ["N", 0.8333, 0.1667, 0.4152], ["Ga", 0.0, 0.5, 0.3738], ["Ga", 0.1667, 0.8333, 0.3738], ["Ga", 0.0, 0.0, 0.3738], ["Ga", 0.1667, 0.3333, 0.3738], ["Ga", 0.3333, 0.6667, 0.3738], ["Ga", 0.3333, 0.1667, 0.3738], ["Ga", 0.5, 0.5, 0.3738], ["Ga", 0.6667, 0.8333, 0.3738], ["Ga", 0.5, 0.0, 0.3738], ["Ga", 0.6667, 0.3333, 0.3738], ["Ga", 0.8333, 0.6667, 0.3738], ["Ga", 0.8333, 0.1667, 0.3738], ["N", 0.1667, 0.6667, 0.3602], ["N", 0.3333, 1.0, 0.3602], ["N", 0.1667, 0.1667, 0.3602], ["N", 0.3333, 0.5, 0.3602], ["N", 0.5, 0.8333, 0.3602], ["N", 0.5, 0.3333, 0.3602], ["N", 0.6667, 0.6667, 0.3602], ["N", 0.8333, 1.0, 0.3602], ["N", 0.6667, 0.1667, 0.3602], ["N", 0.8333, 0.5, 0.3602], ["N", 0.0, 0.8333, 0.3602], ["N", 1.0, 0.3333, 0.3602], ["H", 0.3333, 1.0, 0.3387], ["H", 0.1667, 0.1667, 0.3387], ["H", 0.3333, 0.5, 0.3387], ["H", 0.5, 0.8333, 0.3387], ["H", 0.6667, 0.6667, 0.3387], ["H", 0.6667, 0.1667, 0.3387], ["H", 0.8333, 0.5, 0.3387], ["H", 0.0, 0.8333, 0.3387], ["H", 1.0, 0.3333, 0.3387], ["Ga", 0.9978, 0.5007, 0.0003], ["Ga", 0.1615, 0.8332, 0.0016], ["Ga", 0.9991, 0.0014, 0.9989], ["Ga", 0.1659, 0.3325, 0.0001], ["Ga", 0.3307, 0.6635, 0.0017], ["Ga", 0.3324, 0.1669, 0.0005], ["Ga", 0.4963, 0.4984, 0.0007], ["Ga", 0.6672, 0.8353, 0.0001], ["Ga", 0.4994, 0.0018, 0.0005], ["Ga", 0.6636, 0.3308, 0.9992], ["Ga", 0.8298, 0.6657, 0.001], ["Ga", 0.831, 0.1665, 0.999], ["N", 0.164, 0.6665, 0.0141], ["N", 0.3313, 0.9994, 0.0139], ["N", 0.1635, 0.1656, 0.0137], ["N", 0.3305, 0.4975, 0.0143], ["N", 0.4994, 0.8334, 0.0133], ["N", 0.5003, 0.3339, 0.0135], ["N", 0.6641, 0.6667, 0.0138], ["N", 0.8339, 0.0023, 0.013], ["N", 0.6664, 0.1671, 0.0134], ["N", 0.8297, 0.499, 0.0135], ["N", 0.995, 0.8342, 0.0135], ["N", 0.9984, 0.3329, 0.0129], ["Ga", 0.1661, 0.6664, 0.0552], ["Ga", 0.3334, 0.0002, 0.0551], ["Ga", 0.1659, 0.1664, 0.0548], ["Ga", 0.3328, 0.4992, 0.0553], ["Ga", 0.5003, 0.8337, 0.0549], ["Ga", 0.5005, 0.3335, 0.0548], ["Ga", 0.6663, 0.6667, 0.055], ["Ga", 0.834, 0.0007, 0.0545], ["Ga", 0.667, 0.167, 0.0548], ["Ga", 0.8326, 0.4996, 0.0548], ["Ga", 0.9992, 0.8339, 0.055], ["Ga", 0.9998, 0.333, 0.0545], ["N", 0.0, 0.5, 0.0685], ["N", 0.1667, 0.8333, 0.0685], ["N", 0.0, 0.0, 0.0685], ["N", 0.1667, 0.3333, 0.0685], ["N", 0.3333, 0.6667, 0.0685], ["N", 0.3333, 0.1667, 0.0685], ["N", 0.5, 0.5, 0.0685], ["N", 0.6667, 0.8333, 0.0685], ["N", 0.5, 0.0, 0.0685], ["N", 0.6667, 0.3333, 0.0685], ["N", 0.8333, 0.6667, 0.0685], ["N", 0.8333, 0.1667, 0.0685], ["Ga", 0.0, 0.5, 0.1099], ["Ga", 0.1667, 0.8333, 0.1099], ["Ga", 0.0, 0.0, 0.1099], ["Ga", 0.1667, 0.3333, 0.1099], ["Ga", 0.3333, 0.6667, 0.1099], ["Ga", 0.3333, 0.1667, 0.1099], ["Ga", 0.5, 0.5, 0.1099], ["Ga", 0.6667, 0.8333, 0.1099], ["Ga", 0.5, 0.0, 0.1099], ["Ga", 0.6667, 0.3333, 0.1099], ["Ga", 0.8333, 0.6667, 0.1099], ["Ga", 0.8333, 0.1667, 0.1099], ["N", 0.1667, 0.6667, 0.1234], ["N", 0.3333, 1.0, 0.1234], ["N", 0.1667, 0.1667, 0.1234], ["N", 0.3333, 0.5, 0.1234], ["N", 0.5, 0.8333, 0.1234], ["N", 0.5, 0.3333, 0.1234], ["N", 0.6667, 0.6667, 0.1234], ["N", 0.8333, 1.0, 0.1234], ["N", 0.6667, 0.1667, 0.1234], ["N", 0.8333, 0.5, 0.1234], ["N", 0.0, 0.8333, 0.1234], ["N", 1.0, 0.3333, 0.1234], ["Ga", 0.1667, 0.6667, 0.1648], ["Ga", 0.3333, 1.0, 0.1648], ["Ga", 0.1667, 0.1667, 0.1648], ["Ga", 0.3333, 0.5, 0.1648], ["Ga", 0.5, 0.8333, 0.1648], ["Ga", 0.5, 0.3333, 0.1648], ["Ga", 0.6667, 0.6667, 0.1648], ["Ga", 0.8333, 1.0, 0.1648], ["Ga", 0.6667, 0.1667, 0.1648], ["Ga", 0.8333, 0.5, 0.1648], ["Ga", 0.0, 0.8333, 0.1648], ["Ga", 1.0, 0.3333, 0.1648], ["N", 0.0, 0.5, 0.1784], ["N", 0.1667, 0.8333, 0.1784], ["N", 0.0, 0.0, 0.1784], ["N", 0.1667, 0.3333, 0.1784], ["N", 0.3333, 0.6667, 0.1784], ["N", 0.3333, 0.1667, 0.1784], ["N", 0.5, 0.5, 0.1784], ["N", 0.6667, 0.8333, 0.1784], ["N", 0.5, 0.0, 0.1784], ["N", 0.6667, 0.3333, 0.1784], ["N", 0.8333, 0.6667, 0.1784], ["N", 0.8333, 0.1667, 0.1784], ["Ga", 0.0, 0.5, 0.2198], ["Ga", 0.1667, 0.8333, 0.2198], ["Ga", 0.0, 0.0, 0.2198], ["Ga", 0.1667, 0.3333, 0.2198], ["Ga", 0.3333, 0.6667, 0.2198], ["Ga", 0.3333, 0.1667, 0.2198], ["Ga", 0.5, 0.5, 0.2198], ["Ga", 0.6667, 0.8333, 0.2198], ["Ga", 0.5, 0.0, 0.2198], ["Ga", 0.6667, 0.3333, 0.2198], ["Ga", 0.8333, 0.6667, 0.2198], ["Ga", 0.8333, 0.1667, 0.2198], ["N", 0.1667, 0.6667, 0.2333], ["N", 0.3333, 1.0, 0.2333], ["N", 0.1667, 0.1667, 0.2333], ["N", 0.3333, 0.5, 0.2333], ["N", 0.5, 0.8333, 0.2333], ["N", 0.5, 0.3333, 0.2333], ["N", 0.6667, 0.6667, 0.2333], ["N", 0.8333, 1.0, 0.2333], ["N", 0.6667, 0.1667, 0.2333], ["N", 0.8333, 0.5, 0.2333], ["N", 0.0, 0.8333, 0.2333], ["N", 1.0, 0.3333, 0.2333], ["H", 0.3333, 1.0, 0.2549], ["H", 0.1667, 0.1667, 0.2549], ["H", 0.3333, 0.5, 0.2549], ["H", 0.5, 0.8333, 0.2549], ["H", 0.6667, 0.6667, 0.2549], ["H", 0.6667, 0.1667, 0.2549], ["H", 0.8333, 0.5, 0.2549], ["H", 0.0, 0.8333, 0.2549], ["H", 1.0, 0.3333, 0.2549], ["O", 0.9778, 0.6451, 0.9118], ["In", 0.529, 0.8391, 0.8866], ["In", 0.3246, 0.5258, 0.6585], ["O", 0.6744, 0.7276, 0.7964], ["Hf", 0.7064, 0.4109, 0.8282], ["O", 0.9887, 0.3559, 0.862], ["O", 0.0785, 0.4011, 0.7998], ["O", 0.9155, 0.5207, 0.7395], ["O", 0.1545, 0.4827, 0.7409], ["O", 0.9806, 0.4923, 0.6323], ["O", 0.4799, 0.164, 0.9043], ["O", 0.8882, 0.7984, 0.8423], ["O", 0.3181, 0.6573, 0.9628], ["Hf", 0.2546, 0.6193, 0.8196], ["Hf", 0.2125, 0.3877, 0.7687], ["In", 0.4032, 0.4206, 0.8259], ["In", 0.853, 0.751, 0.7115], ["O", 0.9448, 0.1875, 0.6806], ["In", 0.1515, 0.0816, 0.832], ["In", 0.8507, 0.0053, 0.6545], ["O", 0.7221, 0.0367, 0.8218], ["In", 0.7462, 0.6742, 0.8744], ["O", 0.3063, 0.2594, 0.8585], ["O", 0.6932, 0.8373, 0.9614], ["O", 0.6586, 0.6242, 0.7318], ["O", 0.3637, 0.3777, 0.747], ["O", 0.3337, 0.8157, 0.904], ["In", 0.3204, 0.8289, 0.9456], ["O", 0.5563, 0.4059, 0.8003], ["O", 0.1669, 0.3337, 0.9603], ["Hf", 0.5413, 0.0386, 0.8231], ["Hf", 0.1543, 0.3243, 0.876], ["Hf", 0.4831, 0.4497, 0.7112], ["O", 0.6897, 0.8269, 0.6314], ["O", 0.7944, 0.8373, 0.6804], ["O", 0.1455, 0.4744, 0.907], ["O", 0.1486, 0.8254, 0.9626], ["O", 0.8391, 0.3577, 0.9114], ["O", 0.247, 0.65, 0.6838], ["In", 0.8335, 0.0037, 0.9316], ["In", 0.6888, 0.5796, 0.7718], ["Hf", 0.5203, 0.1795, 0.6598], ["O", 0.6692, 0.3266, 0.9597], ["O", 0.2813, 0.4953, 0.8512], ["O", 0.7714, 0.576, 0.6822], ["In", 0.7442, 0.3998, 0.7098], ["In", 0.3198, 0.9781, 0.8834], ["Hf", 0.9675, 0.6381, 0.6564], ["O", 0.3092, 0.3417, 0.9099], ["O", 0.2778, 0.3667, 0.6901], ["O", 0.4942, 0.0024, 0.9615], ["O", 0.9536, 0.4833, 0.6866], ["O", 0.0235, 0.0245, 0.6323], ["O", 0.4504, 0.0752, 0.7891], ["O", 0.6927, 0.2257, 0.6853], ["O", 0.5867, 0.4842, 0.855], ["In", 0.4307, 0.238, 0.7688], ["In", 0.0917, 0.2242, 0.7096], ["O", 0.3221, 0.178, 0.9628], ["O", 0.1396, 0.7911, 0.6349], ["In", 0.9932, 0.333, 0.9376], ["O", 0.6707, 0.3127, 0.633], ["O", 0.4689, 0.9501, 0.8598], ["O", 0.1748, 0.0038, 0.9119], ["O", 0.2236, 0.794, 0.7376], ["In", 0.9211, 0.2281, 0.8243], ["O", 0.6695, 0.5186, 0.9119], ["Hf", 0.114, 0.61, 0.7157], ["In", 0.2767, 0.88, 0.7771], ["In", 0.8689, 0.3056, 0.6579], ["Hf", 0.7689, 0.8725, 0.8225], ["O", 0.1739, 0.9237, 0.8514], ["O", 0.0073, 0.0066, 0.9583], ["O", 0.0647, 0.1927, 0.7526], ["O", 0.5784, 0.2195, 0.8415], ["O", 0.8179, 0.144, 0.6302], ["O", 0.6538, 0.7949, 0.8597], ["In", 0.4848, 0.3388, 0.888], ["In", 0.6295, 0.1531, 0.9313], ["O", 0.2536, 0.0572, 0.7508], ["In", 0.2137, 0.9539, 0.7103], ["O", 0.8207, 0.6566, 0.9609], ["O", 0.4945, 0.5209, 0.962], ["O", 0.2515, 0.2302, 0.7974], ["O", 0.5136, 0.602, 0.6839], ["Hf", 0.0076, 0.5237, 0.8813], ["O", 0.3882, 0.8208, 0.8094], ["O", 0.505, 0.5227, 0.6316], ["O", 0.1367, 0.6569, 0.8516], ["O", 0.3517, 0.6837, 0.6311], ["O", 0.8325, 0.6602, 0.631], ["O", 0.6057, 0.3727, 0.7438], ["O", 0.1871, 0.3464, 0.6335], ["O", 0.0477, 0.7539, 0.6948], ["Hf", 0.6702, 0.6618, 0.6546], ["O", 0.8045, 0.3213, 0.8072], ["O", 0.3603, 0.1784, 0.6339], ["O", 0.3729, 0.9969, 0.6827], ["O", 0.1143, 0.9039, 0.7989], ["O", 0.5061, 0.6678, 0.9124], ["O", 0.9522, 0.8705, 0.7453], ["Hf", 0.648, 0.6662, 0.9385], ["O", 0.1204, 0.664, 0.797], ["In", 0.3309, 0.8295, 0.6555], ["Hf", 0.0282, 0.7393, 0.8283], ["Hf", 0.1903, 0.1638, 0.9352], ["O", 0.9733, 0.487, 0.9617], ["O", 0.8618, 0.545, 0.857], ["Hf", 0.8189, 0.4919, 0.9371], ["In", 0.1982, 0.1827, 0.6542], ["O", 0.8469, 0.5859, 0.8007], ["O", 0.8256, 0.1619, 0.9592], ["O", 0.1323, 0.072, 0.6928], ["O", 0.353, 0.5364, 0.7964], ["O", 0.9513, 0.0207, 0.8034], ["O", 0.0356, 0.1622, 0.8506], ["Hf", 0.0656, 0.021, 0.7693], ["In", 0.3239, 0.5155, 0.9347], ["O", 0.8247, 0.8128, 0.9127], ["In", 0.0102, 0.8296, 0.9326], ["In", 0.949, 0.4787, 0.7795], ["O", 0.6722, 0.0107, 0.9107], ["O", 0.0229, 0.1807, 0.9133], ["O", 0.5053, 0.3146, 0.6885], ["O", 0.4912, 0.0067, 0.6339]]}, "definitions": "The barrier for holes is the channel's valence edge less the insulator's, and that for electrons is the insulator's conduction edge less the channel's. By our own rule, the glass's valence edge passes over one filled level for every 20 anions, which in oxides usually puts it 0.2 to 0.7 eV under the highest, and with nitrogen can put it further. Its conduction edge passes over up to as many empty levels that are spread over fewer than ten atoms.", "run_times": ["r²SCAN and HSE06 on the channel's crystal (4 atoms): 11 s on 16 vCPUs (Intel Xeon).", "melt, quench and vibrations of the glass with PET-MAD, 6 runs (108 atoms): 2,536 to 2,999 s each on 4 vCPUs (AMD EPYC).", "r²SCAN relaxation of the glass in the DFT code, 6 runs (108 atoms): 179 to 828 s each on 16 vCPUs (AMD EPYC, Intel Xeon).", "levels of the glass in the DFT code, once with HSE06 and twice with dielectric-dependent PBE0, 6 runs (108 atoms): 444 to 986 s each on 16 vCPUs (AMD EPYC, Intel Xeon).", "melt and quench of the insulator on the channel with PET-MAD, 10 runs (293 atoms): 1,024 to 2,036 s each on 16 vCPUs (AMD EPYC, Intel Xeon).", "r²SCAN relaxation of the stack in the DFT code, 10 runs (383 atoms): 410 to 1,141 s each on 16 vCPUs (AMD EPYC, Intel Xeon)."]}